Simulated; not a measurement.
{"formula": "MgIn2TiO6", "space_group": "R3", "property": "refractive index and optical absorption", "method": {"name": "r²SCAN by independent particles, moved to HSE06's gap, without excitons, local fields, phonons or spin–orbit coupling", "program": "dft", "known_error": "In our tests on 54 crystals with direct gaps over 1.2 eV, it missed the refractive index measured below the gap by 3% on average, while Abbe numbers were about a quarter too high, and absorption near the edge was often only half the measured."}, "notes": ["The onsets share the error of HSE06's gap. In our tests on 35 oxides of early transition metals to which it gave over 4 eV, HSE06's gap was always wider than the measured one, mostly an edge of absorption, by 1.0 eV on average.", "The remaining notes are on the crystal's structure and ground state.", "In a wide-gap oxide of Ti, V, Nb, Ta, Mo or W, the gap in r²SCAN is typically 0 to 15% below the measured edge of absorption, by our tests."], "structure": {"cell": {"a": 5.292, "c": 14.084}, "sites": [["Mg", "3a", 0, 0, 0], ["In", "3a", 0, 0, 0.2188], ["In", "3a", 0, 0, 0.7144], ["Ti", "3a", 0, 0, 0.502], ["O", "9b", 0.0045, 0.3776, 0.772], ["O", "9b", 0.0237, 0.7215, 0.6011]], "relaxed_in": "r²SCAN", "starting_structure": "a calculated one from the Alexandria database"}, "values": {"refractive_index_at_long_wavelengths": 2.06, "electronic_permittivity": 4.25, "refractive_index_at_589_nm": 2.12, "refractive_index_at_589_nm_by_polarisation": {"across c": 2.15, "along c": 2.07}, "birefringence_at_long_wavelengths": 0.071, "birefringence_at_589_nm": 0.078, "abbe_number": 25, "onset_of_direct_absorption_at_1_per_μm_eV": 4.4, "onset_above_band_gap_eV": 0.06, "onset_of_direct_absorption_at_10_per_μm_eV": 4.77, "direct_absorption_at_589_nm_per_μm": 0, "efficiency_of_an_ideal_solar_cell_0.5_μm_thick_by_direct_absorption_percent": 0.0}, "ground_state": {"method": "r²SCAN", "program": "dft", "energy_above_hull_meV_per_atom": 54, "magnetic_order": "none"}, "notes_on_the_results": {"notes": ["Every transition is moved up by 0.99 eV, which makes the least direct gap 4.36 eV, as in HSE06. The band gap in HSE06 is 4.34 eV, and without phonons nothing is absorbed between the two.", "The transition across r²SCAN's least direct gap, at Γ, is allowed: its Kane energy 2|p|²/m is 1.91 eV, as a mean over polarisations (2.9 across c and 0.00 along c). That is summed over the 2 transitions within about 0.03 eV of the lowest.", "Some polarisation reaches 1 per μm at 4.38 eV, and at 4.75 eV all of them do, a spread of 0.37 eV. By axis, it is first reached at 4.38 eV across c and 4.75 eV along c.", "Up to 11 eV, the mean ε₂, smoothed by 0.1 eV, has peaks of 5.9 at 5.5 eV and 6.5 at 8.0 eV."]}, "run_times": {"this_property": ["HSE06 single point with band energies (10 atoms, 4×4×4 k-mesh, bands at 2 k-points): 17 s on 16 vCPUs (AMD EPYC).", "r²SCAN single point with independent-particle optics, 2 runs (10 atoms, 162 k-points): 13 s (1 k-point for the optics, 21 empty bands) and 13 min (32 empty bands, k·p interpolation between the k-points) on 4 vCPUs (AMD EPYC).", "Together these used 58 vCPU-minutes."]}}